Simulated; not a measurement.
{"formula": "TaNbVMo", "space_group": "Imm2", "property": "magnetic moments under pressure", "method": {"name": "r²SCAN, from cells of slightly less and more volume with the shape and atoms relaxed, at 0 K", "program": "dft", "known_error": "In our tests of r²SCAN on three strongly magnetic metals, the net moment's fall with pressure was within 12% of the measured one in two of them, but three times too small in YFe₂, and in 29 crystals whose d ln m/d ln V was 1 or more, another meta-GGA found no magnetic order in half, and typically differed by a factor of two in the rest."}, "notes": ["The values leave out spin–orbit coupling."], "caution": "The crystal's structure or ground state is in some doubt; see the notes after the results.", "values": {"log_moment_slope_with_log_volume": 18.9, "hydrostatic_bulk_modulus_GPa": 190}, "structure": {"cell": {"a": 3.18, "b": 4.504, "c": 9.092}, "sites": [["Ta", "2a", 0, 0, 0], ["Nb", "2b", 0, 0.5, 0.2374], ["V", "2b", 0, 0.5, 0.7596], ["Mo", "2a", 0, 0, 0.4935]], "relaxed_in": "r²SCAN", "starting_structure": "a calculated one from the Alexandria database"}, "ground_state": {"method": "r²SCAN", "program": "dft", "energy_above_hull_meV_per_atom": 77, "magnetic_order": "ferromagnetic", "kind_of_order_is_decided_in_this_method": false}, "notes_on_the_results": {"notes": ["With 2% less and more volume (steps of 0.02 in ln V), and the shape and atoms relaxed, in the same magnetic order, the pressure changes by +3.96 and −3.64 GPa, which is a bulk modulus of 190 GPa. Each 1% of volume changes a by 0.36%, b by 0.31% and c by 0.33%.", "The integral of the spin density's size, which is 0.20 μB per atom, changes by −43.29% when squeezed and by +32.33% when stretched, so d ln m/d ln V is 18.90. The net moment changes by −0.231 and +0.161 μB per formula unit.", "The remaining notes are on the crystal's structure and ground state.", "The magnetic order is undecided, since the lowest states are too close to rank with confidence. DFT often gives a metal weak moments that the real one lacks, so this one's may not be real."]}, "run_times": {"this_property": ["r²SCAN relaxation in a fixed cell, 10 runs (4 atoms, 3,456 k-points, spin-polarised): from 21 s (1 step) to 2.5 min (3 steps) on 16 vCPUs, summing to 10 min."]}}